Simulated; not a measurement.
{"material": "Cmcm V₂B₃(010) on Pm-3m TbHg(110)", "family": "joints between two conductors", "design": {"substrate": "TbHg", "film": "V2B3", "fit": 1}, "method": "One abrupt interface between two stoichiometric slabs in vacuum, at 0 K, with the film strained to the substrate. Indices are on the axes of each space group's standard setting. Each crystal was relaxed beforehand in r²SCAN+rVV10 in VASP. The learned potential PET-MAD ranked its faces and endings, and with D3 chose the arrangement, and but for magnetic metals and some other magnets set the film's thinning and inner displacements and each slab's far face, which DFT holds as they are. r²SCAN+rVV10 in our DFT code (PAW, 480 eV, dipole correction) relaxed up to 6 Å on each side of the interface, and the same atoms of each slab alone, for up to three pairs of endings. The values are those of the pair with the highest work of separation less the cost of its two cuts, which is the potential's less what the bare slabs gain in DFT.", "check_against_measurements": {"summary": "The works were compared with published values for 30 pairs. The 6 pairs of solid elements, whose values rest on estimated surface energies, were 0.27 J/m² off (root mean square), but the 24 of a metal on a carbide, nitride or boride, mostly measured as liquid drops and then raised by 28% (the median by which the solid metals' calculated surface energies exceed their liquids' measured surface tensions), were 1.3 J/m² too high on average, and their differences hardly beat predicting none (1.15 against 1.26 J/m²). The work functions of 41 faces, nearly all of elements, were 0.31 eV off, and 0.11 eV too low on average. Works between other compounds, and the distance, are unchecked. About a fifth of the library was added after this comparison: most of its magnets, ordered alloys and semimetals, every crystal of over 24 atoms, and those with Pr, Nd or a noble gas.", "properties": {"work of separation": {"bar": "missed, with an error in a change of 1.18 J/m², against a bar of 0.45 and 1.44 for predicting no change", "least_change_taken_as_resolved": "1.45 J/m²"}, "contact potential": {"bar": "missed, with an error in a change of 0.41 eV, against a bar of 0.30 and 0.82 for predicting no change", "least_change_taken_as_resolved": "0.45 eV"}}}, "known_limit": "Where our DFT code holds a lanthanide's 4f shell in the core, it uses pslibrary's PAW files with an added f projector. That projector was set by agreement with VASP, so a repeat in VASP isn't wholly independent.", "warnings": ["The 4f electrons of Tb are held in the core, as for a trivalent atom, by pslibrary's PAW files with an added f projector that was set by agreement with VASP.", "Nothing tests how far the two crystals would react in time, or whether this interface could be grown. Other faces, endings or oxygen contents can give very different values."], "substrate": {"formula": "TbHg", "space_group": "Pm-3m", "lattice_lengths_A": [3.695, 3.695, 3.695], "face": "(110)", "cells_in_the_ending": 1, "outer_planes_before_relaxing": "TbHg, TbHg at 2.6 Å", "on_the_relaxed_bare_face": "each element's outermost atom lies at a depth of 0.0 Å for Tb and 0.0 Å for Hg", "bare_work_function_eV": 3.73}, "film": {"formula": "V2B3", "space_group": "Cmcm", "lattice_lengths_A": [3.02, 18.328, 2.968], "face": "(010)", "cells_in_the_ending": 1, "outer_planes_before_relaxing": "V, B at 0.7 Å, B at 1.6 Å, V at 2.5 Å", "on_the_relaxed_bare_face": "each element's outermost atom lies at a depth of 0.0 Å for V and 0.6 Å for B", "note": "The lattice lengths are the unstrained crystal's, and the bare levels the strained film's.", "bare_work_function_eV": 4.27}, "fit": "9 cells of V₂B₃(010) on 4 of TbHg(110), with [10-3] along [1-12], in 77.2 Å² and 220 atoms; the film is strained by −0.1% and −4.2% in the plane and +0.8% along its normal", "values": {"work_of_separation_J_per_m2": 3.16, "shortest_distance_across_A": 2.73, "contact_potential_eV": 0.53}, "standard_errors": {}, "definitions": {"work_of_separation_J_per_m2": "The energy to part the interface into two relaxed slabs, with the film still strained.", "shortest_distance_across_A": "The shortest distance between an atom of the substrate and one of the film.", "contact_potential_eV": "The film's work function less the substrate's, on the bare faces that join."}, "search": ["the learned potential PET-MAD, with D3's dispersion, relaxed 32 placings, and has a work of separation of 3.59 J/m² for this one", "TbHg ends, before relaxing and in one cell of its face, in TbHg, TbHg at 2.6 Å", "V₂B₃ ends, before relaxing and in one cell of its face, in V, B at 0.7 Å, B at 1.6 Å, V at 2.5 Å", "the potential has no spin, and was given Y in place of Tb"], "other_endings": [], "bonding": "shortest distance across 2.73 Å (B–Hg, the film's atom first); contacts within 1.17 times their covalent radii and 0.7 Å of both atoms' shortest: V–Hg 18.1 per nm² at 2.80–3.27 Å, V–Tb 18.1 per nm² at 2.81–3.40 Å, B–Tb 5.2 per nm² at 2.87–2.99 Å", "structure": {"cell_A": [[7.389, 5.225, 0.0], [-7.389, 5.225, 0.0], [0.0, 0.0, 43.2]], "symbols": "Tb Hg Tb Hg Tb Hg Tb Hg Tb Hg Tb Hg Tb Hg Tb Hg Tb Hg Tb Hg Tb Hg Tb Hg Tb Hg Tb Hg Tb Hg Tb Hg Tb Hg Tb Hg Tb Hg Tb Hg V B B V B B V B B V V B B V B B V B B V V B B V B B V B B V V B B V B B V B B V V B B V B B V B B V V B B V B B V B B V V B B V B B V B B V V B B V B B V B B V V B B V B B V B B V V B B V B B V B B V V B B V B B V B B V V B B V B B V B B V V B B V B B V B B V V B B V B B V B B V V B B V B B V B B V V B B V B B V B B V V B B V B B V B B V V B B V B B V B B V", "substrate_atoms": 40, "positions_from_the_learned_potential_A": [[-3.7, 5.21, 6.94], [-1.85, 7.83, 6.91], [-3.69, 7.83, 9.54], [-1.85, 5.22, 9.52], [-3.69, 5.22, 12.15], [-1.85, 7.84, 12.15], [3.68, 2.64, 14.8], [-1.86, 5.23, 14.66], [-3.5, 5.52, 17.37], [-1.57, 8.08, 17.41], [-0.0, 10.44, 6.94], [1.84, 2.6, 6.91], [0.0, 2.6, 9.54], [-5.54, 5.22, 9.52], [0.0, 0.0, 12.15], [1.85, 2.61, 12.15], [-0.0, 2.61, 14.79], [-5.5, 5.21, 14.7], [0.2, 0.19, 17.38], [1.9, 2.68, 17.53], [-0.0, 5.21, 6.94], [1.84, 7.83, 6.91], [0.0, 7.83, 9.54], [1.84, 5.22, 9.52], [0.0, 5.22, 12.15], [1.85, 7.84, 12.15], [-0.04, 7.85, 14.73], [1.81, 5.28, 14.74], [-0.21, 4.92, 17.37], [1.64, 7.57, 17.3], [3.69, 5.21, 6.94], [-1.85, 2.6, 6.91], [3.7, 7.83, 9.54], [5.54, 5.22, 9.52], [3.69, 5.22, 12.15], [-1.85, 2.61, 12.15], [3.67, 7.85, 14.84], [5.55, 5.25, 14.76], [3.66, 5.13, 17.38], [-2.05, 2.45, 17.49], [-2.98, 6.22, 36.29], [-5.03, 5.93, 35.77], [-1.75, 5.35, 34.78], [-3.8, 5.06, 33.86], [-1.75, 5.35, 33.05], [-5.03, 5.93, 32.17], [-2.98, 6.22, 31.31], [-2.57, 4.19, 30.44], [-1.75, 5.35, 29.49], [-3.8, 5.06, 28.82], [-1.75, 5.35, 27.16], [-3.8, 5.06, 26.5], [-2.98, 6.22, 25.55], [-2.57, 4.19, 24.68], [-2.98, 6.22, 23.83], [-3.8, 5.06, 22.95], [-4.22, 7.09, 22.12], [-3.8, 5.06, 21.23], [-2.98, 6.2, 20.24], [-5.06, 5.95, 19.7], [-0.52, 4.48, 36.29], [-2.57, 4.19, 35.77], [0.71, 3.61, 34.78], [-1.34, 3.32, 33.86], [0.71, 3.61, 33.05], [-2.57, 4.19, 32.17], [-0.52, 4.48, 31.31], [-0.11, 2.45, 30.44], [0.71, 3.61, 29.49], [-1.34, 3.32, 28.82], [0.71, 3.61, 27.16], [-1.34, 3.32, 26.5], [-0.52, 4.48, 25.55], [-0.11, 2.45, 24.68], [-0.52, 4.48, 23.84], [-1.33, 3.32, 22.96], [-1.75, 5.35, 22.12], [-1.31, 3.33, 21.23], [-0.51, 4.49, 20.22], [-2.55, 4.15, 19.7], [1.94, 2.74, 36.29], [-0.11, 2.45, 35.77], [-4.21, 7.09, 34.78], [1.12, 1.58, 33.86], [-4.21, 7.09, 33.05], [-0.11, 2.45, 32.17], [1.94, 2.74, 31.31], [-5.03, 5.93, 30.44], [-4.21, 7.09, 29.49], [1.12, 1.58, 28.82], [-4.21, 7.09, 27.16], [1.12, 1.58, 26.5], [1.94, 2.74, 25.55], [-5.03, 5.93, 24.68], [1.95, 2.74, 23.83], [1.12, 1.57, 22.95], [0.72, 3.61, 22.11], [1.1, 1.57, 21.22], [1.94, 2.75, 20.34], [-0.1, 2.46, 19.64], [-4.62, 3.9, 36.29], [0.71, 8.83, 35.77], [-3.39, 3.03, 34.78], [1.95, 7.96, 33.86], [-3.39, 3.03, 33.05], [0.71, 8.83, 32.17], [-4.62, 3.9, 31.31], [3.18, 7.09, 30.44], [-3.39, 3.03, 29.49], [1.94, 7.96, 28.82], [-3.39, 3.03, 27.16], [1.94, 7.96, 26.5], [-4.62, 3.9, 25.55], [3.18, 7.09, 24.68], [-4.62, 3.9, 23.83], [1.95, 7.96, 22.96], [-5.86, 4.77, 22.12], [1.95, 7.97, 21.23], [-4.63, 3.92, 20.3], [0.7, 8.8, 19.67], [-2.16, 2.16, 36.29], [3.18, 7.09, 35.77], [-0.93, 1.29, 34.78], [4.41, 6.22, 33.86], [-0.93, 1.29, 33.05], [3.18, 7.09, 32.17], [-2.16, 2.16, 31.31], [5.64, 5.35, 30.44], [-0.93, 1.29, 29.49], [4.41, 6.22, 28.82], [-0.93, 1.29, 27.16], [4.41, 6.22, 26.5], [-2.16, 2.16, 25.55], [5.64, 5.35, 24.68], [-2.16, 2.15, 23.83], [4.41, 6.21, 22.95], [-3.38, 3.02, 22.12], [4.4, 6.2, 21.21], [-2.14, 2.14, 20.34], [3.2, 7.14, 19.65], [0.3, 0.42, 36.29], [5.64, 5.35, 35.77], [-5.85, 4.77, 34.78], [-0.52, 9.7, 33.86], [-5.86, 4.77, 33.05], [5.64, 5.35, 32.17], [0.3, 0.41, 31.31], [0.71, 8.83, 30.44], [-5.86, 4.77, 29.49], [-0.52, 9.7, 28.82], [-5.85, 4.77, 27.16], [-0.52, 9.7, 26.5], [0.3, 0.41, 25.55], [0.71, 8.83, 24.68], [0.3, 0.41, 23.84], [-0.52, 9.71, 22.95], [-0.93, 1.29, 22.11], [-0.51, 9.72, 21.22], [0.29, 0.41, 20.2], [5.64, 5.35, 19.65], [1.12, 6.8, 36.29], [-0.93, 6.51, 35.77], [2.36, 5.93, 34.78], [0.3, 5.64, 33.86], [2.36, 5.93, 33.05], [-0.93, 6.51, 32.17], [1.12, 6.8, 31.31], [1.53, 4.77, 30.44], [2.35, 5.93, 29.49], [0.3, 5.64, 28.82], [2.36, 5.93, 27.16], [0.3, 5.64, 26.5], [1.12, 6.8, 25.55], [1.53, 4.77, 24.68], [1.13, 6.8, 23.83], [0.31, 5.64, 22.95], [-0.11, 7.67, 22.12], [0.3, 5.63, 21.22], [1.14, 6.79, 20.33], [-0.93, 6.54, 19.68], [3.59, 5.06, 36.29], [1.53, 4.77, 35.77], [4.82, 4.19, 34.78], [2.77, 3.9, 33.86], [4.82, 4.19, 33.05], [1.53, 4.77, 32.17], [3.59, 5.06, 31.31], [4.0, 3.03, 30.44], [4.82, 4.19, 29.49], [2.77, 3.9, 28.82], [4.82, 4.19, 27.16], [2.77, 3.9, 26.5], [3.59, 5.06, 25.55], [4.0, 3.03, 24.68], [3.59, 5.06, 23.83], [2.77, 3.9, 22.95], [2.36, 5.93, 22.12], [2.79, 3.92, 21.21], [3.59, 5.06, 20.18], [1.55, 4.78, 19.66], [-1.34, 8.54, 36.29], [4.0, 3.03, 35.77], [-0.11, 7.67, 34.78], [-2.16, 7.38, 33.86], [-0.11, 7.67, 33.05], [4.0, 3.03, 32.17], [-1.34, 8.54, 31.31], [-0.93, 6.51, 30.44], [-0.11, 7.67, 29.49], [-2.16, 7.38, 28.82], [-0.11, 7.67, 27.16], [-2.16, 7.38, 26.5], [-1.34, 8.54, 25.55], [-0.93, 6.51, 24.68], [-1.34, 8.54, 23.83], [-2.16, 7.38, 22.95], [4.82, 4.18, 22.11], [-2.17, 7.37, 21.22], [-1.36, 8.55, 20.33], [3.98, 3.0, 19.64]], "relaxed_positions_A": [[-3.7, 5.21, 6.94], [-1.85, 7.83, 6.91], [-3.69, 7.83, 9.54], [-1.85, 5.22, 9.52], [-3.69, 5.22, 12.15], [-1.85, 7.84, 12.15], [3.68, 2.62, 14.81], [-1.85, 5.23, 14.61], [-3.54, 5.47, 17.34], [-1.52, 8.13, 17.42], [-0.0, 10.44, 6.94], [1.84, 2.6, 6.91], [0.0, 2.6, 9.54], [-5.54, 5.22, 9.52], [0.0, 0.0, 12.15], [1.85, 2.61, 12.15], [-0.01, 2.62, 14.79], [-5.52, 5.2, 14.63], [0.2, 0.21, 17.28], [1.93, 2.68, 17.56], [-0.0, 5.21, 6.94], [1.84, 7.83, 6.91], [0.0, 7.83, 9.54], [1.84, 5.22, 9.52], [0.0, 5.22, 12.15], [1.85, 7.84, 12.15], [-0.03, 7.86, 14.72], [1.82, 5.29, 14.68], [-0.22, 4.91, 17.3], [1.6, 7.5, 17.27], [3.69, 5.21, 6.94], [-1.85, 2.6, 6.91], [3.7, 7.83, 9.54], [5.54, 5.22, 9.52], [3.69, 5.22, 12.15], [-1.85, 2.61, 12.15], [3.67, 7.86, 14.86], [5.55, 5.24, 14.72], [3.66, 5.11, 17.26], [-2.1, 2.41, 17.51], [-2.98, 6.22, 36.28], [-5.03, 5.93, 35.76], [-1.74, 5.35, 34.77], [-3.8, 5.06, 33.85], [-1.74, 5.35, 33.04], [-5.03, 5.93, 32.16], [-2.98, 6.22, 31.3], [-2.56, 4.19, 30.43], [-1.74, 5.35, 29.48], [-3.8, 5.06, 28.81], [-1.74, 5.35, 27.16], [-3.8, 5.06, 26.49], [-2.97, 6.22, 25.54], [-2.56, 4.19, 24.67], [-2.97, 6.22, 23.82], [-3.8, 5.06, 22.93], [-4.2, 7.09, 22.08], [-3.79, 5.07, 21.2], [-2.98, 6.2, 20.18], [-5.04, 5.94, 19.67], [-0.51, 4.48, 36.28], [-2.56, 4.19, 35.76], [0.72, 3.61, 34.77], [-1.33, 3.32, 33.85], [0.72, 3.61, 33.04], [-2.56, 4.19, 32.16], [-0.51, 4.48, 31.3], [-0.1, 2.45, 30.43], [0.72, 3.61, 29.48], [-1.33, 3.32, 28.81], [0.72, 3.61, 27.16], [-1.33, 3.32, 26.49], [-0.51, 4.48, 25.54], [-0.1, 2.45, 24.67], [-0.51, 4.48, 23.82], [-1.33, 3.32, 22.92], [-1.74, 5.35, 22.09], [-1.31, 3.33, 21.18], [-0.5, 4.49, 20.17], [-2.54, 4.16, 19.67], [1.95, 2.74, 36.28], [-0.1, 2.45, 35.76], [-4.21, 7.09, 34.77], [1.13, 1.58, 33.85], [-4.21, 7.09, 33.04], [-0.1, 2.45, 32.16], [1.95, 2.74, 31.3], [-5.03, 5.93, 30.43], [-4.21, 7.09, 29.48], [1.13, 1.58, 28.81], [-4.21, 7.09, 27.16], [1.13, 1.58, 26.49], [1.95, 2.74, 25.54], [-5.03, 5.93, 24.67], [1.95, 2.74, 23.81], [1.13, 1.58, 22.92], [0.72, 3.61, 22.07], [1.11, 1.56, 21.17], [1.94, 2.75, 20.29], [-0.1, 2.46, 19.6], [-4.62, 3.9, 36.28], [0.72, 8.83, 35.76], [-3.39, 3.03, 34.77], [1.95, 7.96, 33.85], [-3.39, 3.03, 33.04], [0.72, 8.83, 32.16], [-4.62, 3.9, 31.3], [3.18, 7.09, 30.43], [-3.39, 3.03, 29.48], [1.95, 7.96, 28.81], [-3.39, 3.03, 27.16], [1.95, 7.96, 26.49], [-4.62, 3.9, 25.54], [3.18, 7.09, 24.67], [-4.62, 3.9, 23.82], [1.95, 7.96, 22.93], [-5.85, 4.77, 22.08], [1.96, 7.97, 21.19], [-4.62, 3.91, 20.26], [0.73, 8.81, 19.61], [-2.15, 2.16, 36.28], [3.18, 7.09, 35.76], [-0.92, 1.29, 34.77], [4.41, 6.22, 33.85], [-0.92, 1.29, 33.04], [3.18, 7.09, 32.16], [-2.15, 2.16, 31.3], [5.65, 5.35, 30.43], [-0.92, 1.29, 29.48], [4.41, 6.22, 28.81], [-0.92, 1.29, 27.16], [4.41, 6.22, 26.49], [-2.15, 2.16, 25.54], [5.65, 5.35, 24.67], [-2.15, 2.15, 23.81], [4.41, 6.22, 22.91], [-3.39, 3.03, 22.09], [4.4, 6.21, 21.16], [-2.14, 2.14, 20.29], [3.19, 7.14, 19.59], [0.31, 0.42, 36.28], [5.65, 5.35, 35.76], [-5.85, 4.77, 34.77], [-0.51, 9.71, 33.85], [-5.85, 4.77, 33.04], [5.65, 5.35, 32.16], [0.31, 0.42, 31.3], [0.72, 8.83, 30.43], [-5.85, 4.77, 29.48], [-0.51, 9.7, 28.81], [-5.85, 4.77, 27.16], [-0.51, 9.71, 26.49], [0.31, 0.42, 25.54], [0.72, 8.83, 24.67], [0.31, 0.42, 23.81], [-0.51, 9.71, 22.92], [-0.92, 1.28, 22.07], [-0.5, 9.72, 21.17], [0.3, 0.41, 20.14], [5.64, 5.34, 19.6], [1.13, 6.8, 36.28], [-0.92, 6.51, 35.76], [2.36, 5.93, 34.77], [0.31, 5.64, 33.85], [2.36, 5.93, 33.04], [-0.92, 6.51, 32.16], [1.13, 6.8, 31.3], [1.54, 4.77, 30.43], [2.36, 5.93, 29.48], [0.31, 5.64, 28.81], [2.36, 5.93, 27.16], [0.31, 5.64, 26.49], [1.13, 6.8, 25.54], [1.54, 4.77, 24.67], [1.13, 6.8, 23.81], [0.31, 5.64, 22.93], [-0.1, 7.67, 22.08], [0.3, 5.63, 21.19], [1.14, 6.8, 20.29], [-0.93, 6.53, 19.64], [3.59, 5.06, 36.28], [1.54, 4.77, 35.76], [4.82, 4.19, 34.77], [2.77, 3.9, 33.85], [4.82, 4.19, 33.04], [1.54, 4.77, 32.16], [3.59, 5.06, 31.3], [4.0, 3.03, 30.43], [4.82, 4.19, 29.48], [2.77, 3.9, 28.81], [4.82, 4.19, 27.16], [2.77, 3.9, 26.49], [3.59, 5.06, 25.54], [4.0, 3.03, 24.67], [3.59, 5.06, 23.81], [2.77, 3.9, 22.91], [2.37, 5.93, 22.07], [2.78, 3.92, 21.16], [3.6, 5.07, 20.13], [1.54, 4.79, 19.62], [-1.33, 8.55, 36.28], [4.0, 3.03, 35.76], [-0.1, 7.67, 34.77], [-2.15, 7.38, 33.85], [-0.1, 7.67, 33.04], [4.0, 3.03, 32.16], [-1.33, 8.54, 31.3], [-0.92, 6.51, 30.43], [-0.1, 7.67, 29.48], [-2.15, 7.38, 28.81], [-0.1, 7.67, 27.16], [-2.15, 7.38, 26.49], [-1.33, 8.54, 25.54], [-0.92, 6.51, 24.67], [-1.34, 8.55, 23.81], [-2.16, 7.38, 22.92], [4.82, 4.19, 22.07], [-2.17, 7.37, 21.17], [-1.34, 8.55, 20.28], [3.99, 3.0, 19.59]], "largest_force_eV_per_A": 0.04}, "run_times": ["structure search with the learned potential PET-MAD and D3 (220 atoms): 301 s on 16 vCPUs (AMD EPYC).", "r²SCAN+rVV10 relaxation of a slab in our DFT code, 3 runs (40 to 220 atoms): 52 to 680 s each on 16 vCPUs (Intel Xeon).", "r²SCAN+rVV10 single point of a slab in our DFT code (220 atoms): 256 s on 60 vCPUs (AMD EPYC).", "r²SCAN+rVV10 single point of a slab in our DFT code, 2 runs (40 to 180 atoms): 24 to 116 s each on 16 vCPUs (AMD EPYC, Intel Xeon)."]}